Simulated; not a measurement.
{"formula": "C8H10BrNO", "space_group": "P-1", "property": "refractive index and optical absorption", "method": {"name": "r²SCAN+rVV10 by independent particles, moved to HSE06's gap, without excitons, local fields, phonons or spin–orbit coupling", "program": "dft", "known_error": "In our tests on three crystals of molecules or rare-gas atoms the refractive index was 6 to 9% too high, partly because their relaxed cells are denser than the measured ones."}, "notes": ["Local fields, which are strong in a molecule or a molecular ion, would lower the index most along its bonds, and can halve the birefringence, though they hardly changed a carbonate's.", "The onsets rest on HSE06's gap, which is too narrow in such crystals, and leave out excitons, which lower a real edge and so take back much of that error, or reverse it. In our two tests, that gap lay 0.3 and 0.4 eV above the measured edge of absorption.", "Coordinates of k are in the reciprocal axes of the conventional cell.", "The remaining notes are on the crystal's structure and ground state.", "In a crystal of molecules, the gap in r²SCAN+rVV10 was typically 35 to 45% narrower than by G₀W₀ in our tests."], "caution": "Some of these results are doubtful; see the notes after them.", "values": {"refractive_index_at_long_wavelengths": 1.81, "electronic_permittivity": 3.26, "refractive_index_at_589_nm": 1.86, "refractive_index_at_589_nm_by_polarisation": {"at 46° from c": 1.63, "at 32° from b": 1.9, "at 50° from c": 2.02}, "birefringence_at_long_wavelengths": 0.344, "birefringence_at_589_nm": 0.394, "abbe_number": 20, "onset_of_direct_absorption_at_1_per_μm_eV": 3.71, "onset_above_band_gap_eV": 0.04, "onset_of_direct_absorption_at_10_per_μm_eV": 4.09, "direct_absorption_at_589_nm_per_μm": 0, "efficiency_of_an_ideal_solar_cell_0.5_μm_thick_by_direct_absorption_percent": 0.5}, "structure": {"cell": {"a": 5.027, "b": 9.127, "c": 9.268, "alpha": 77.19, "beta": 87, "gamma": 72.96}, "sites": [["C", "2i", 0.0803, 0.066, 0.2636], ["C", "2i", 0.0811, 0.8029, 0.3842], ["C", "2i", 0.1232, 0.1884, 0.7154], ["C", "2i", 0.1276, 0.9263, 0.8344], ["C", "2i", 0.1359, 0.6464, 0.9636], ["C", "2i", 0.1827, 0.9309, 0.3723], ["C", "2i", 0.2292, 0.0555, 0.8237], ["C", "2i", 0.2469, 0.7834, 0.9503], ["H", "2i", 0.0905, 0.3186, 0.0268], ["H", "2i", 0.0569, 0.4246, 0.7026], ["H", "2i", 0.1604, 0.1653, 0.2581], ["H", "2i", 0.1593, 0.6983, 0.47], ["H", "2i", 0.1823, 0.6023, 0.8618], ["H", "2i", 0.2333, 0.5548, 0.058], ["H", "2i", 0.3152, 0.3488, 0.5978], ["H", "2i", 0.3404, 0.9249, 0.4506], ["H", "2i", 0.3678, 0.31, 0.7845], ["H", "2i", 0.3892, 0.0507, 0.8996], ["O", "2i", 0.4346, 0.7793, 0.0324], ["N", "2i", 0.2262, 0.3248, 0.7019], ["Br", "2i", 0.3584, 0.3933, 0.3466]], "relaxed_in": "r²SCAN+rVV10", "starting_structure": "a measured one from the Crystallography Open Database"}, "ground_state": {"method": "r²SCAN+rVV10", "program": "dft", "energy_above_hull_meV_per_atom": 156, "magnetic_order": "none"}, "notes_on_the_results": {"notes": ["Every transition is moved up by 0.84 eV, which makes the least direct gap 3.71 eV, as in HSE06. The band gap in HSE06 is 3.67 eV, and without phonons nothing is absorbed between the two.", "The transition across r²SCAN+rVV10's least direct gap, at a point near k = (−0.44, 0.06, 0.11), is weak: its Kane energy 2|p|²/m is 0.23 eV, as a mean over polarisations. The first transition at that point whose mean Kane energy is 1 eV or more lies 1.21 eV higher.", "Some polarisation reaches 1 per μm at 3.71 eV, and at 3.90 eV all of them do, a spread of 0.19 eV. The first polarisation lies at 36° from b and the last at 35° from a, 85° apart.", "Up to 11 eV, the mean ε₂, smoothed by 0.1 eV, has peaks of 3.4 at 5.1 eV, 3.3 at 6.6 eV and 2.8 at 9.6 eV.", "Spin–orbit coupling, which is left out, narrows the band gap by 0.07 eV, and may move the onsets by as much.", "The remaining notes are on the crystal's structure and ground state.", "Its volume ends 6% smaller than in the measured structure from which it began. The calculation leaves out thermal and zero-point expansion."]}, "run_times": {"this_property": ["HSE06 single point with band energies (42 atoms, 30 k-points, bands at 9 k-points): 18 s on 32 vCPUs (AMD EPYC).", "r²SCAN+rVV10 single point with independent-particle optics (42 atoms, 48 k-points, 159 bands, k·p interpolation between the k-points): 33 s on 16 vCPUs (AMD EPYC).", "r²SCAN+rVV10 single point with independent-particle optics (42 atoms, 48 k-points, 1 k-point for the optics, 59 empty bands): 20 s on 16 vCPUs (Intel Xeon).", "Together these used 24 vCPU-minutes."]}}